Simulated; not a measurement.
{"formula": "AgVO2(IO3)2", "space_group": "Pccn", "property": "a calculation that gave no result", "of": "relaxed structure and ground state", "method": {"name": "MS2", "program": "VASP 6.6.1", "in_general": "The crystal is relaxed with density functional theory in VASP, a plane-wave PAW code, using MS2, a meta-GGA functional, with spin. DFT starts from a learned potential's guess (PET-MAD or PET-OMat) where that lies near the starting structure, and from the starting structure too where the guess goes far. A few collinear magnetic orders are tried wherever a moment survives, and the relaxation keeps the starting symmetry unless such an order lowers it. All this is at 0 K, for perfectly ordered crystals, without zero-point energy, spin–orbit coupling, a Hubbard U or long-range dispersion forces. VASP gives the energies, forces and stresses, and our own optimiser moves the atoms and the cell, with the stress corrected for the finite cutoff. In our tests, runs on one structure settled in states up to 0.17 eV per atom apart, and volumes were up to 8% too small."}, "notes": ["Its times may leave out other runs that it had begun."], "structure": {"relaxed_in": null, "starting_structure": "a measured one from the Crystallography Open Database", "before_relaxation": {"space_group": "Pccn", "cell": {"a": 10.709, "b": 17.599, "c": 14.286}, "sites": [["Ag", "8e", 0.2408, 0.135, 0.2419], ["Ag", "8e", 0.2472, 0.1305, 0.0127], ["V", "8e", 0.2363, 0.605, 0.2347], ["V", "8e", 0.2375, 0.6113, 0.9906], ["I", "8e", 0.0036, 0.5125, 0.3763], ["I", "8e", 0.014, 0.217, 0.6242], ["I", "8e", 0.0176, 0.7065, 0.6231], ["I", "8e", 0.0403, 0.0181, 0.3755], ["O", "8e", 0.0689, 0.1196, 0.6229], ["O", "8e", 0.0716, 0.1034, 0.1226], ["O", "8e", 0.1015, 0.1341, 0.8796], ["O", "8e", 0.1036, 0.1126, 0.3793], ["O", "8e", 0.107, 0.2466, 0.7253], ["O", "8e", 0.1085, 0.6657, 0.7213], ["O", "8e", 0.1101, 0.2498, 0.0274], ["O", "8e", 0.112, 0.5272, 0.2759], ["O", "8e", 0.1161, 0.5231, 0.4722], ["O", "8e", 0.1189, 0.6729, 0.5283], ["O", "8e", 0.1263, 0.6679, 0.024], ["O", "8e", 0.1288, 0.5194, 0.9771], ["O", "8e", 0.1345, 0.5142, 0.778], ["O", "8e", 0.1404, 0.674, 0.2209], ["O", "8e", 0.242, 0.6294, 0.8755], ["O", "8e", 0.2495, 0.5663, 0.1263]]}}, "notes_on_the_results": {"notes": ["VASP ran short of memory or was stopped at our time limit for one cycle."]}, "run_times": {"this_calculation": ["The learned potential PET-OMat, first guess at the structure, which DFT may not use (192 atoms): 44 s on 4 vCPUs (AMD EPYC).", "VASP, MS2 single point, unfinished (192 atoms, 4 k-points, spin-polarised, light settings): 2.3 h on 32 vCPUs (AMD EPYC).", "VASP, check of an input that wasn't run, unfinished, 2 runs: 1 to 2 s each on 32 vCPUs (AMD EPYC).", "VASP, MS2 single point, 3 runs (192 atoms): from 2.1 h (2 k-points, spin-polarised, light settings) to 7.4 h (4 k-points, spin-polarised, light settings) on 32 vCPUs, summing to 16 h.", "The learned potential PET-OMat, finite-difference Hessian to precondition DFT's relaxation, 3 runs (192 atoms): 77 to 99 s each on 4 vCPUs (AMD EPYC), summing to 4.5 min.", "VASP, MS2 relaxation, unfinished (192 atoms, 4 k-points): 10 h on 32 vCPUs (AMD EPYC).", "VASP, MS2 relaxation, 2 runs (192 atoms): 3.4 h (4 k-points, 3 steps) and 7.9 h (2 k-points, 8 steps) on 32 vCPUs.", "VASP, MS2 single point with band energies, unfinished, 2 runs (192 atoms): 4.8 h (4 k-points) and 6.2 h (12 k-points) on 32 vCPUs.", "VASP, MS2 single point with band energies, out of memory (192 atoms, 12 k-points): 9.0 h on 32 vCPUs (AMD EPYC).", "Together these used 1900 vCPU-hours."]}}